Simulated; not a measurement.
{"formula": "CaTaAsO6", "space_group": "P-31c", "property": "effective masses", "method": {"name": "r²SCAN without spin–orbit coupling or phonons, as the bare bands' conductivity masses, averaged over each edge's carriers at 300 K", "program": "The DFT code and BoltzTraP2 26.3.1", "known_error": "We have no test on bands as narrow as its holes', whose masses depend strongly on the functional, and whose real carriers often hop as small polarons, while in our tests the electrons' masses of 12 semiconductors were 8% off HSE06's."}, "notes": ["A carrier's mass is the harmonic mean over directions.", "The distance to the next band is the least at one k-point, among the states within 0.1 eV of the edge.", "Spin–orbit coupling on its heavy atoms can change the masses markedly.", "The remaining notes are on the crystal's structure and ground state.", "In a wide-gap oxide of Ti, V, Nb, Ta, Mo or W, the gap in r²SCAN is typically 0 to 15% below the measured edge of absorption, by our tests."], "caution": "Some of these results are doubtful; see the notes after them.", "structure": {"cell": {"a": 5.094, "c": 9.964}, "sites": [["Ca", "2b", 0, 0, 0], ["Ta", "2c", "1/3", "2/3", 0.25], ["As", "2d", "2/3", "1/3", 0.25], ["O", "12i", 0.0217, 0.3859, 0.6452]], "relaxed_in": "r²SCAN", "starting_structure": "a calculated one from the Alexandria database"}, "values": {"electron_mass_mₑ": 0.9, "electron_masses_by_direction_mₑ": {"in the ab plane": 0.66, "along c": 3.4}, "electron_density_of_states_mass_mₑ": 1.1, "effective_density_of_conduction_states_at_300_K_per_cm3": 2.8e+19, "conduction_bottom_at": "Γ", "distance_to_the_next_conduction_band_eV": 0.03, "hole_mass_mₑ": 6.1, "hole_masses_by_direction_mₑ": {"in the ab plane": 5.9, "along c": 6.7}, "hole_density_of_states_mass_mₑ": 13, "effective_density_of_valence_states_at_300_K_per_cm3": 1.2e+21, "valence_top_at": "M", "distance_to_the_next_valence_band_eV": 0.0}, "ground_state": {"method": "r²SCAN", "program": "dft", "energy_above_hull_meV_per_atom": 76, "magnetic_order": "none"}, "notes_on_the_results": {"notes": ["With spin–orbit coupling the valence top is at Γ, so the holes' masses may differ from these."]}, "run_times": {"this_property": ["r²SCAN single point with band energies, 2 runs (18 atoms, 48 k-points): 8 s (bands at 1 k-point) and 15 s (bands at 40 k-points) on 4 vCPUs (AMD EPYC).", "r²SCAN single point with band energies, 4 runs (18 atoms, 48 k-points): from 12 s (bands at 65 k-points) to 25 s (bands at 320 k-points) on 16 vCPUs (AMD EPYC), summing to 77 s.", "BoltzTraP2, band interpolation and Boltzmann transport (18 atoms, 8 bands, 253 irreducible k-points): 7 s on 4 vCPUs (AMD EPYC).", "Together these used 23 vCPU-minutes."]}}